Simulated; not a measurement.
{"formula": "La2Cu2In", "space_group": "Cmmm", "property": "optical response and colour of a metal", "method": {"name": "r²SCAN", "program": "dft", "known_error": "In our tests on 21 metals, its reflectance near 633 nm missed the measured one by 4 percentage points in the median, but by 19 to 28 in copper, TiN and AuAl₂, and in an earlier test by 38 in VN."}, "notes": ["The spectrum is that of independent particles, without local fields or spin–orbit coupling. The free electrons' damping isn't calculated, but taken as 0.1 eV. The transitions between bands are smeared by 0.1 eV, and their lifetimes, which would smooth peaks and dips, are left out.", "A reflectance is a flat surface's at normal incidence, and the colour is that of its mirror reflection in daylight. They and ε are means over polarisations. The film is free-standing and has that mean ε, and the sunlight is AM1.5G. The sphere is far smaller than the wavelength, and a value for a range is a mean over photon energy.", "r²SCAN puts the filled d bands of Cu too high, so any transitions from them begin too low, in a true metal by some tenths of an eV. r²SCAN misplaces the f levels of La, so the transitions from or to them are unreliable.", "The lowest plasmon is taken as the first energy at which ε₁ rises through zero with an ε₂ under 2, or under 5 if that zero is sharp. The strongest peak of energy loss can lie far higher. Over 8 eV ε₁ often grazes zero, so the plasmon can be many eV wide, and another zero could have counted. Its energy hasn't been tested against measurement."], "values": {"unscreened_plasma_energy_of_free_electrons_eV": 3.89, "least_unscreened_plasma_energy_over_polarisations_eV": 3.02, "polarisation_of_plasmon_and_onset": "along c", "lowest_plasmon_eV": 10.59, "interband_onset_eV": null, "reflectance_percent": {"450 nm": 50, "550 nm": 54, "633 nm": 53, "650 nm": 54}, "permittivity_at_633_nm": {"ε1": -2.6, "ε2": 15}, "interband_ε2": {"0.5 eV": 84, "0.75 eV": 54, "1 eV": 34, "1.25 eV": 19, "1.5 eV": 17, "2 eV": 15, "3 eV": 9.8, "5 eV": 6.2}, "plasmonic_quality_−ε1/ε2_at_633_nm": 0.17, "colour_CIELAB": {"L*": 79, "a*": -3, "b*": 3, "C*": 5}, "sunlight_absorbed_by_an_opaque_piece_percent": 40, "daylight_through_a_10_nm_film_percent": 28, "width_of_hyperbolic_range_eV": 0.0, "absorption_of_a_small_sphere_in_water_um2_per_um3": {"400 to 700 nm": 22, "700 to 1350 nm": 6.7}, "mean_interband_ε2_from_800_to_2500_nm": 38}, "structure": {"cell": {"a": 4.429, "b": 14.462, "c": 3.813}, "sites": [["La", "4i", 0, 0.1315, 0], ["Cu", "4j", 0, 0.2963, 0.5], ["In", "2c", 0.5, 0, 0.5]], "relaxed_in": "r²SCAN", "starting_structure": "a calculated one from the Alexandria database"}, "ground_state": {"method": "r²SCAN", "program": "dft", "energy_above_hull_meV_per_atom": 6, "magnetic_order": "none"}, "notes_on_the_results": {"notes": ["The free electrons' plasma energy is 3.89 eV (4.2 along a, 3.0 along b and 4.3 along c). The plasmon is given for light polarised along c, where the crystal conducts best. That polarisation's ε₁ first rises through zero at 2.63 eV, but with an ε₂ of 9.8 that is too damped to count as a plasmon. The lowest zero that is sharp, or has little loss, is the plasmon at 10.59 eV.", "For light polarised along c, the ε₂ of the transitions between bands is already over 1 at 0.3 eV, the lowest energy that is looked at, so no onset is given. A clear window, in which it stays under 1 just above the plasmon, is looked for only where the plasmon lies under 5 eV.", "At 633 nm, by axis, ε is −5.7 + 15i along a, 0.25 + 15i along b and −2.2 + 16i along c. Depending on the polarisation, it reflects 58% along a, 49% along b and 53% along c, a contrast of 9 points.", "The absorption of a small sphere of it in water has no strong, clear peak between 0.5 and 5 eV, but rises to 84 μm² per μm³ by 5 eV. The sphere's plasmon needs ε₁ near −3.5 and a small ε₂.", "From 4.02 eV to 4.50 eV, ε₁ is negative for one polarisation and positive for another, and that is the widest of several such stretches. But to count as hyperbolic it has to be larger in size than ε₂ in both, and no such range is 0.05 eV wide. Within that stretch it comes nearest at 4.24 eV, where ε is 1.7 + 5.8i along a, 0.12 + 7.1i along b and −3.1 + 9.1i along c."]}, "run_times": {"this_property": ["r²SCAN single point with independent-particle optics (5 atoms, 448 k-points, 112-point k-mesh for the optics, 98 bands, k·p interpolation between the k-points): 74 s on 4 vCPUs (AMD EPYC)."]}}